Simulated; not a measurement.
{"series": "Capture at the (-1/-2) level of C_i in diamond, alone and with a neighbouring defect", "what_changes": "the neighbour", "about": "These values are gathered from the members' own records, and the series may have further members that aren't given here. A pair of members is compared in the methods that have both. The methods disagree on it if two put it in opposite orders, each by more than any stated margin, and it's otherwise too close to tell if one is within that margin. Signs are counted likewise. A percentage is null where the mean size is within the margin. Agreement between methods doesn't show that they're right.", "quantities": [{"quantity": "the level above the valence band, in eV", "methods_and_checks": ["DFT, in supercells of 120 to 224 sites, with the screened hybrid HSE06, r²SCAN with 1/ε∞ of exact exchange (DD-r²SCAN), the middle-range hybrid HISS and plain r²SCAN. Each has its own band edges and its own curves, along the line between the two charges' minima. A small v is a vacancy. HSE06's levels passed their lab check, missing 55 measured ones, mostly in Si, Ge and GaN, by 0.13 eV on average (10% of the gap), while HISS's and r²SCAN's failed it. HSE06's differences within a host missed by 0.14 eV, nearly their own mean size, its only three in oxides were about 0.4 eV too shallow, and no gate oxide or silicon nitride was checked."], "members": [{"member": "B_C–C_i", "note": "Its own record has further notes. It's outside the gap in r²SCAN.", "HSE06": 5.08, "DD-r²SCAN": 5.33, "HISS": 5.69, "r²SCAN": 4.51}, {"member": "Mg_C–C_i", "HSE06": 4.48, "DD-r²SCAN": 4.72, "HISS": 5.02, "r²SCAN": 3.96}, {"member": "Al_C–C_i", "note": "Its own record has further notes.", "HSE06": 3.98, "DD-r²SCAN": 4.18, "HISS": 4.45, "r²SCAN": 3.49}, {"member": "Sn_C–C_i", "note": "Its own record has further notes.", "HSE06": 3.25, "DD-r²SCAN": 3.38, "HISS": 3.59, "r²SCAN": 2.79}], "agreement": {"margin": 0.03, "all methods": {"on_each_member's_sign": {"agree": 4, "disagree": 0}, "on_each_pair's_order": {"agree": 6, "disagree": 0}}, "DD-r²SCAN against HSE06": {"on_each_member's_sign": {"agree": 4, "disagree": 0}, "on_each_pair's_order": {"agree": 6, "disagree": 0}, "mean_difference": 0.205, "mean_absolute_difference_as_percent_of_the_mean_size": 4.9, "mean_absolute_difference_in_changes_between_members_as_percent_of_their_mean_size": 6.7}, "HISS against HSE06": {"on_each_member's_sign": {"agree": 4, "disagree": 0}, "on_each_pair's_order": {"agree": 6, "disagree": 0}, "mean_difference": 0.49, "mean_absolute_difference_as_percent_of_the_mean_size": 11.7, "mean_absolute_difference_in_changes_between_members_as_percent_of_their_mean_size": 14.7}, "r²SCAN against HSE06": {"on_each_member's_sign": {"agree": 4, "disagree": 0}, "on_each_pair's_order": {"agree": 6, "disagree": 0}, "mean_difference": -0.51, "mean_absolute_difference_as_percent_of_the_mean_size": 12.2, "mean_absolute_difference_in_changes_between_members_as_percent_of_their_mean_size": 6.0}}}, {"quantity": "the mean of the two charges' relaxation energies, in eV", "methods_and_checks": ["DFT, in supercells of 120 to 224 sites, with the screened hybrid HSE06, r²SCAN with 1/ε∞ of exact exchange (DD-r²SCAN), the middle-range hybrid HISS and plain r²SCAN. Each has its own band edges and its own curves, along the line between the two charges' minima. A small v is a vacancy. These missed their lab check: 20 in HSE06, mostly in GaN, were too large by 0.17 eV on average (53% of their mean), as an offset and not a factor, though changes within a host were good to 28%."], "members": [{"member": "B_C–C_i", "note": "Its own record has further notes.", "HSE06": 0.06, "DD-r²SCAN": 0.06, "HISS": 0.06, "r²SCAN": 0.05}, {"member": "Mg_C–C_i", "HSE06": 0.08, "DD-r²SCAN": 0.08, "HISS": 0.08, "r²SCAN": 0.08}, {"member": "Al_C–C_i", "note": "Its own record has further notes.", "HSE06": 0.47, "DD-r²SCAN": 0.52, "HISS": 0.57, "r²SCAN": 0.45}, {"member": "Sn_C–C_i", "note": "Its own record has further notes.", "HSE06": 0.25, "DD-r²SCAN": 0.28, "HISS": 0.35, "r²SCAN": 0.19}], "agreement": {"margin": 0.03, "all methods": {"on_each_member's_sign": {"agree": 4, "disagree": 0}, "on_each_pair's_order": {"agree": 5, "disagree": 0, "too_close_to_tell": 1}}, "DD-r²SCAN against HSE06": {"on_each_member's_sign": {"agree": 4, "disagree": 0}, "on_each_pair's_order": {"agree": 5, "disagree": 0, "too_close_to_tell": 1}, "mean_difference": 0.02, "mean_absolute_difference_as_percent_of_the_mean_size": 9.3, "mean_absolute_difference_in_changes_between_members_as_percent_of_their_mean_size": 12.9}, "HISS against HSE06": {"on_each_member's_sign": {"agree": 4, "disagree": 0}, "on_each_pair's_order": {"agree": 5, "disagree": 0, "too_close_to_tell": 1}, "mean_difference": 0.05, "mean_absolute_difference_as_percent_of_the_mean_size": 23.3, "mean_absolute_difference_in_changes_between_members_as_percent_of_their_mean_size": 28.6}, "r²SCAN against HSE06": {"on_each_member's_sign": {"agree": 4, "disagree": 0}, "on_each_pair's_order": {"agree": 5, "disagree": 0, "too_close_to_tell": 1}, "mean_difference": -0.0225, "mean_absolute_difference_as_percent_of_the_mean_size": 10.5, "mean_absolute_difference_in_changes_between_members_as_percent_of_their_mean_size": 13.6}}}, {"quantity": "the classical barrier to capturing an electron, in eV, where the level is in the gap and the curves give one under 2.5", "methods_and_checks": ["DFT, in supercells of 120 to 224 sites, with the screened hybrid HSE06, r²SCAN with 1/ε∞ of exact exchange (DD-r²SCAN), the middle-range hybrid HISS and plain r²SCAN. Each has its own band edges and its own curves, along the line between the two charges' minima. A small v is a vacancy. These missed their lab check: half of 16 in HSE06 were 0.12 to 2.3 eV where the measured activation energy is under 0.09, so a high one doesn't show that the real capture is slow."], "members": [{"member": "B_C–C_i", "note": "Its own record has further notes."}, {"member": "Mg_C–C_i"}, {"member": "Al_C–C_i", "note": "Its own record has further notes."}, {"member": "Sn_C–C_i", "note": "Its own record has further notes. HSE06's is over 2.5."}]}]}